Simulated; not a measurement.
{"formula": "Sc2ZrN3", "space_group": "Immm", "property": "plasma frequency and Fermi velocity", "method": {"name": "r²SCAN", "program": "The DFT code and BoltzTraP2 26.3.1", "known_error": "In our tests on 28 metals, its plasma frequencies missed the measured ones by 13% in the median and were mostly too high, most of all in the magnets Fe and FeSn, at 1.7 and 2.6 times the measured."}, "notes": ["BoltzTraP2 interpolated the bands from 454 irreducible k-points. The sums over the Fermi surface are at 300 K, without spin–orbit coupling. The plasma frequency is Drude's, unscreened. All electrons are taken to have one mean free path λ, which isn't calculated. Correlations that make electrons heavier are left out."], "values": {"plasma_frequency_eV": 5.46, "rms_fermi_velocity_1e5_m_per_s": 8.31, "resistivity_times_mean_free_path_1e-16_ohm_m2": 14.1, "lowest_plasma_frequency_eV": 5.21, "highest_plasma_frequency_eV": 5.73, "resistivity_times_mean_free_path_along_best_axis_1e-16_ohm_m2": 13.2, "resistivity_times_mean_free_path_along_worst_axis_1e-16_ohm_m2": 15.4}, "structure": {"cell": {"a": 3.202, "b": 4.521, "c": 9.598}, "sites": [["Sc", "4i", 0, 0, 0.3322], ["Zr", "2a", 0, 0, 0], ["N", "2d", 0.5, 0, 0.5], ["N", "4j", 0.5, 0, 0.1659]], "relaxed_in": "r²SCAN", "starting_structure": "a calculated one from the Alexandria database"}, "ground_state": {"method": "r²SCAN", "program": "dft", "energy_above_hull_meV_per_atom": 0, "magnetic_order": "none"}, "notes_on_the_results": {"notes": ["The plasma frequency is 5.73 eV along b, 5.43 along c and 5.21 along a, with a root mean square of 5.46.", "The resistivity times λ is 13.2 × 10⁻¹⁶ Ω m² along b, 13.8 along c and 15.4 along a, with a harmonic mean of 14.1."]}, "run_times": {"this_property": ["r²SCAN single point with band energies, 3 runs (6 atoms, 576 k-points): from 9 s (bands at 188 k-points) to 30 s (bands at 454 k-points) on 4 vCPUs, summing to 51 s.", "BoltzTraP2, band interpolation and Boltzmann transport, 2 runs (6 atoms, 3 bands): 9 s (188 irreducible k-points) and 9 s (454 irreducible k-points) on 4 vCPUs (Intel Xeon).", "Together these used 4.6 vCPU-minutes."]}}